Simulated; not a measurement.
{"formula": "Na2Tb2ZrSe6", "space_group": "C2/m", "property": "relaxed structure and formation energy", "method": {"name": "r²SCAN+rVV10", "program": "our DFT code"}, "notes": ["A learned potential took the relaxation's first steps, and DFT finished it. No distortion of lower symmetry was looked for, except any that an order of spins or orbitals brings, so the crystal may be unstable against one.", "The hull is built from a list of measured and predicted phases of these elements, in the same method. Most of those were relaxed by a learned potential and then loosely by DFT, which in a few left the potential's cell as it was.", "A label such as Se1 counts that element's sites, in the structure's order.", "Our list of phases has no other structure of this formula, so none was compared.", "Tb is calculated as trivalent, with its 4f electrons held in the core, so their moment and levels are left out. Its PAW file is pslibrary's, regenerated with an added f projector that was set by agreement with VASP.", "Holding 4f in the core leaves false steps in formation energy from one lanthanide to the next. The energy above the hull mostly cancels these steps. A frozen 4f shell overstates the lanthanides' contraction. In our r²SCAN tests against measured cells, insulators' volumes were typically 2% too large with Pr or Nd and 1 to 2% too small with Dy to Tm, against 0.5% too large with Y, La or Lu.", "The gap in r²SCAN+rVV10 is typically 20 to 30% too narrow, by our tests."], "structure": {"cell": {"a": 7.007, "b": 12.033, "c": 7.264, "beta": 108.96}, "sites": [["Na", "4g", 0, 0.1706, 0], ["Tb", "4h", 0, 0.3336, 0.5], ["Zr", "2c", 0, 0, 0.5], ["Se", "4i", 0.2393, 0, 0.2722], ["Se", "8j", 0.2371, 0.1588, 0.7294]], "relaxed_in": "r²SCAN+rVV10", "before_relaxation": {"source": "a calculated one from the Alexandria database", "space_group": "C2/m", "cell": {"a": 7.07, "b": 12.124, "c": 7.475, "beta": 108.47}, "sites": [["Na", "4g", 0, 0.1697, 0], ["Tb", "4h", 0, 0.3334, 0.5], ["Zr", "2c", 0, 0, 0.5], ["Se", "4i", 0.2406, 0, 0.2774], ["Se", "8j", 0.2347, 0.1591, 0.7242]]}}, "values": {"formation_energy_eV_per_atom": -1.854, "energy_above_hull_meV_per_atom": 25, "band_gap_eV": 1.61, "gap_is_direct": false, "least_direct_gap_eV": 2.05, "density_g_per_cm3": 5.32, "volume_Å3_per_atom": 26.33, "magnetic_order_without_4f_moments": "none", "dimensions_of_bonding": 3, "is_polar": false, "nearest_neighbours_Å": {"Zr–Se": 2.71, "Tb–Se": 2.85, "Na–Se": 2.96}, "neighbours": {"Na": "6 Se (4 at 2.96 and 2 at 3.02 Å) [NaSe₆ octahedron, angles 81 to 96°]", "Tb": "6 Se (2 at 2.85 and 4 at 2.86 Å) [TbSe₆ octahedron, angles 84 to 93°]", "Zr": "6 Se (2 at 2.71 and 4 at 2.72 Å) [ZrSe₆ octahedron]", "Se1": "1 Zr at 2.71 Å, 2 Tb at 2.85 Å and 2 Na at 2.96 Å", "Se2": "1 Zr at 2.72 Å, 2 Tb at 2.86 Å and 2 Na at 2.96 and 3.02 Å"}, "shortest_distances_of_other_pairs_Å": {"Na–Na": 3.99}, "lowest_mixture_of_other_formulas": [{"formula": "NaTbSe2", "space_group": "R-3m", "share_of_atoms": 0.727, "formation_energy_eV_per_atom": -1.994, "structure_is_from": "the Materials Project"}, {"formula": "ZrSe2", "space_group": "P-3m1", "share_of_atoms": 0.273, "formation_energy_eV_per_atom": -1.57, "structure_is_from": "the Materials Project"}], "energy_above_that_mixture_meV_per_atom": 25}, "notes_on_the_results": {"notes": ["Through its 6 Se, Na shares edges with 3 Na, 4 Tb and 2 Zr, and corners with 4 Tb and 2 Zr. Through its 6 Se, Tb shares edges with 4 Na, 3 Tb and 3 Zr, and corners with 4 Na. Through its 6 Se, Zr shares edges with 4 Na and 6 Tb, and corners with 4 Na.", "The formation energy is relative to bcc Na, hcp Tb (taken without spin, though weak 5d moments would lower that metal by about 20 meV per atom in r²SCAN with 4f frozen), ω-Zr (lower in r²SCAN+rVV10 than its usual form) and trigonal Se.", "No moments survive from a start with parallel spins.", "The band gap is indirect, from Γ to the zone-boundary point k = (0, 1, 0). The least direct gap lies at the zone-boundary point k = (0.5, 0.5, −0.5). Here k is in the reciprocal axes of the conventional cell."], "on_the_method": {"known_error": "On compounds with a large volume per atom in our tests, it missed measured formation enthalpies by 0.06 eV per atom and volumes by 1.7% on average. Its competing phases and elements may have used any of our builds. Put on one zero, their energies agreed within 0.13 meV per atom in nine of ten, but about one magnetic run in fifty ended in another state."}}, "run_times": {"relaxation_and_ground_state": ["The learned potential PET-OMat, first guess at the structure, which DFT may not use (11 atoms): 8 s on 4 vCPUs (Intel Xeon).", "Our DFT code, r²SCAN+rVV10 single point (11 atoms, 32 k-points, spin-polarised): 17 s on 4 vCPUs (AMD EPYC).", "Our DFT code, r²SCAN+rVV10 single point (11 atoms, 135 k-points): 6 s on 16 vCPUs (AMD EPYC).", "Our DFT code, r²SCAN+rVV10 relaxation (11 atoms, 32 k-points, 6 steps): 10 s on 16 vCPUs (AMD EPYC).", "Our DFT code, r²SCAN+rVV10 single point with band energies (11 atoms, 32 k-points, bands at 84 k-points): 7 s on 16 vCPUs (AMD EPYC).", "Our DFT code, r²SCAN+rVV10 single point with band energies, 2 runs (11 atoms, 32 k-points): 15 s (bands at 15 k-points) and 17 s (bands at 35 k-points) on 4 vCPUs (AMD EPYC).", "Together these used 9.9 vCPU-minutes."]}}